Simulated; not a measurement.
{"formula": "SrCaCuO3", "space_group": "C2/m", "property": "orbital make-up of the electronic states", "method": {"name": "r²SCAN+U (U = 3 eV on Cu), with Löwdin's projections of the states", "program": "our DFT code", "known_error": "In our tests on eleven compounds of Cr to Ni, VASP's U, which acts on other orbitals than our DFT code's, gave the d states 1 to 9 points more of the valence edge, in one made the lowest empty state another band's, and moved the d states' centre up by up to 0.4 eV and the anion's p down by up to 0.6 in the five where those were compared, while another choice of orbitals often changes a share by 10 to 60% of itself."}, "notes": ["Our DFT code projects the states on free atoms' orbitals, made orthogonal by Löwdin's method, and our own script averages over energy, so counts and shares are approximate.", "A shell's centre is the mean energy of the middle 80% of its filled states, over all its element's atoms, and its marks are the means around their 10% and 90% points. Its count includes its share of the bonds, so a formally empty shell has one too.", "What a shell has below the lowest energy that is counted, as in the 2s bands of N, O and F, is left out, so its count can be short.", "Energies are from the valence-band top, and states are counted down to −12 eV. A shell may have gaps between its marks, so its centre is a mean and needn't be a level. Weight in a distant band can pull a mark far out, and the centre too.", "The U lowers the filled states of the shell that it acts on and raises the empty ones, so these figures depend on its size.", "The shares of the highest filled and the lowest empty state are means over any states that are degenerate with them. Those within 0.3 eV can differ, since a flatter band nearby can outweigh that state.", "The rest of the states lies in shells that aren't named, such as most elements' outer s, or in no orbital, as between the atoms. Most metals' empty p shells aren't projected on, so their neighbours' counts and shares take in part of that weight.", "The empty d shells of Sr and Ca are projected on for the shares, and not for the counts.", "The d shells of Sr and Ca are wide enough to take in part of the neighbours' states, so their weight in the filled states can be too high.", "The remaining notes are on the crystal's structure and ground state.", "In our tests on ten oxides and oxychlorides of divalent Cu, the gap in r²SCAN with a U missed measured ones by 0.4 eV on average, and was from 1.0 too narrow to 0.4 too wide.", "r²SCAN+U can choose the wrong magnetic order, or give one to a crystal that really has none."], "caution": "The crystal's structure or ground state is in some doubt; see the notes after the results.", "structure": {"cell": {"a": 12.873, "b": 3.841, "c": 6.761, "beta": 105.16}, "sites": [["Sr", "4i", 0.1474, 0, 0.0755], ["Ca", "4i", 0.1495, 0, 0.5722], ["Cu", "4i", 0.4987, 0, 0.7315], ["O", "4i", 0.0008, 0, 0.2675], ["O", "4i", 0.3399, 0, 0.6591], ["O", "4i", 0.344, 0, 0.1837]], "relaxed_in": "r²SCAN+U (U = 3 eV on Cu)", "starting_structure": "a calculated one from the Alexandria database"}, "values": {"filled_shells": {"Cu 3d": {"electrons_per_atom": 9.3, "centre_eV": -4.03, "lower_mark_eV": -5.4, "upper_mark_eV": -1.7}, "O 2p": {"electrons_per_atom": 5.3, "centre_eV": -2.27, "lower_mark_eV": -4.7, "upper_mark_eV": -1.0}}, "shares_within_0.3_eV_of_the_valence_band_top_percent": {"O 2p": 67, "Cu 3d": 24, "Sr 4d": 2, "Ca 3d": 1, "the rest": 5}, "shares_within_0.3_eV_of_the_conduction_band_bottom_percent": {"Cu 3d": 51, "O 2p": 39, "Sr 4d": 2, "Ca 3d": 1, "the rest": 7}, "shares_of_the_highest_filled_state_percent": {"O 2p": 70, "Cu 3d": 23, "Sr 4d": 2, "Ca 3d": 2, "the rest": 4}, "shares_of_the_lowest_empty_state_percent": {"Cu 3d": 56, "O 2p": 35, "Sr 4d": 2, "Ca 3d": 1, "the rest": 7}}, "ground_state": {"method": "r²SCAN+U", "program": "our DFT code", "energy_above_hull_meV_per_atom": 9, "magnetic_order": "antiferromagnetic"}, "notes_on_the_results": {"notes": ["The remaining notes are on the crystal's structure and ground state.", "The electrons with a U may settle in several states, and this is the lowest that a search found in this cell."]}, "run_times": {"this_property": ["Our DFT code, r²SCAN+U single point with density of states, 2 runs (24 atoms, 4×4×4 k-mesh, 648-point k-mesh for the density of states, spin-polarised): 2.2 to 2.4 min each on 16 vCPUs (AMD EPYC).", "Of these, the runs added for the analysis of the shells (methods run: r²SCAN+U) used 39 vCPU-minutes.", "Of these, the runs added for the analysis of the band edges (methods run: r²SCAN+U) used 36 vCPU-minutes.", "A calculation may also rest on runs that weren't added for it."]}}